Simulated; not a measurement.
{"formula": "K3B6O10Br", "space_group": "R3m", "property": "relaxed structure and ground state", "method": {"name": "r²SCAN+rVV10", "program": "dft", "in_general": "The crystal is relaxed with density functional theory in a plane-wave PAW code, using r²SCAN+rVV10, with spin. That is r²SCAN, a meta-GGA functional, with the nonlocal rVV10 term for dispersion forces. DFT starts from a learned potential's guess (PET-MAD or PET-OMat) where that lies near the starting structure, and from the starting structure too where the guess goes far. A few collinear magnetic orders are tried wherever a moment survives, and the relaxation keeps the starting symmetry unless such an order lowers it. All this is at 0 K, for perfectly ordered crystals, without zero-point energy, spin–orbit coupling or a Hubbard U."}, "values": {"volume_Å3_per_atom": 12.85, "density_g_per_cm3": 2.73, "formation_energy_eV_per_atom": -2.57, "cohesive_energy_eV_per_atom": 6.1, "band_gap_eV": 5.88, "least_direct_gap_eV": 5.88, "magnetic_order": "none"}, "structure": {"cell": {"a": 10.089, "c": 8.748}, "sites": [["K", "9b", 0.1525, 0.8475, 0], ["B", "9b", 0.1507, 0.8493, 0.555], ["B", "9b", 0.2463, 0.7537, 0.3362], ["O", "3a", 0, 0, 0.6604], ["O", "9b", 0.2235, 0.7765, 0.4956], ["O", "18c", 0.0995, 0.432, 0.2577], ["Br", "3a", 0, 0, 0.2239]], "relaxed_in": "r²SCAN+rVV10", "starting_structure": "a measured one from the Crystallography Open Database", "before_relaxation": {"space_group": "R3m", "cell": {"a": 10.125, "c": 8.869}, "sites": [["K", "9b", 0.1531, 0.8469, 0], ["B", "9b", 0.1499, 0.8501, 0.5553], ["B", "9b", 0.2463, 0.7537, 0.3378], ["O", "3a", 0, 0, 0.6652], ["O", "9b", 0.2218, 0.7782, 0.4939], ["O", "18c", 0.1006, 0.4331, 0.2584], ["Br", "3a", 0, 0, 0.2214]]}}, "measured": ["Measured at an unlisted temperature: a = 10.125 Å and c = 8.869 Å (Xia et al., Journal of Applied Crystallography, 2016; COD 2300613). The relaxed volume is 2.1% smaller. In the measured cell, the relaxed fractional coordinates put every atom within 0.04 Å of its measured place."], "notes_on_the_results": {"notes": ["Relaxed K₃B₆O₁₀Br: space group R3m, 20 atoms in the primitive cell, 12.85 Å³ per atom, 2.73 g/cm³", "Neighbours: K has 6 O (4 at 2.77 and 2 at 2.81 Å) and 2 Br at 3.30 and 3.31 Å. B1 has 3 O (2 at 1.36 and 1 at 1.37 Å). B2 has 4 O (1 at 1.45, 2 at 1.46 and 1 at 1.52 Å). O1 has 3 B at 1.52 Å. O2 and O3 have 2 B at 1.36 to 1.46 Å (124 to 128° apart) and 2 K at 2.77 to 2.81 Å. Br has 6 K (3 at 3.30 and 3 at 3.31 Å). The shortest K–B distance is 3.12 Å.", "Formation energy: −2.570 eV per atom, from bcc K (space group Im-3m), α-rhombohedral B (space group R-3m), O₂ molecules and solid Br₂ (space group Cmce).", "Magnetism: no moments survive from a start with parallel spins.", "Band gap (r²SCAN+rVV10): 5.88 eV, direct, at Γ."]}, "run_times": {"this_calculation": ["r²SCAN+rVV10 single point, 2 runs (20 atoms): 14 s (160 k-points) and 18 s (54 k-points, spin-polarised) on 4 vCPUs (AMD EPYC).", "r²SCAN+rVV10 relaxation (20 atoms, 54 k-points, 6 steps): 6 s on 16 vCPUs (AMD EPYC).", "r²SCAN+rVV10 single point with band energies (20 atoms, 54 k-points, bands at 44 k-points): 6 s on 16 vCPUs (AMD EPYC).", "r²SCAN+rVV10 single point with band energies (20 atoms, 54 k-points, bands at 3 k-points): 8 s on 4 vCPUs (AMD EPYC).", "Together these used 5.9 vCPU-minutes."]}}